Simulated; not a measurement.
{"material": "amorphous Ta₀.₉Ga₀.₁O₂.₄ on monolayer WSe₂", "family": "amorphous insulators on monolayer channels", "design": {"channel": "WSe2", "host": "Ta", "guest": "Ga", "share": 0.1, "nitrogen": 0}, "what": "one periodic stack of amorphous Ta₀.₉Ga₀.₁O₂.₄ and monolayer WSe₂, with two interfaces", "formula": "Ga3Ta31W12H8O86Se24", "method": "A stack is periodic, with one perfect trigonal prismatic sheet of 12 formula units between the two faces of a film of the insulator. The film was melted and quenched alone by the learned potential PET-MAD, with every mass set to 25 u, and four hydrogens on each face, which extra anions balance (two H₂O in an oxide). Restraints kept it within 21 Å, the anions apart, and each hydrogen on an anion near its face. That potential, with D3's dispersion, laid the sheet on the film and set the stack's height. Then r²SCAN+rVV10 relaxed its atoms for up to about eight steps at Γ, and r²SCAN at one other k-point lined up the sheet and the film's middle by the potentials at their atoms. The insulator's edges are medians over 6 cells of the glass alone, which PET-MAD quenched and r²SCAN relaxed. They are from PBE0 with 1/ε∞ of exact exchange, in one snapshot of PET-MAD's zero-point and 300 K vibrations. The sheet is cut from the 2H crystal, as r²SCAN+rVV10 relaxes that. Its edges are the free sheet's in HSE06, each moved as spin–orbit coupling moves r²SCAN's. The code is our DFT code, but for the crystal, the spin–orbit shifts and the glass's ε∞, which are VASP's.", "check_against_measurements": {"summary": "This method failed its check, against 20 barriers for holes by photoemission on MoS₂ and WS₂ of one or more layers. A change of insulator was 1.31 eV off (root mean square), where 0.5 was allowed and predicting no change gives 1.28. The values were 1.0 eV off, and the worst, one each of TiO₂ and ZnO, 2.5 eV. Three changes of channel on silica were 0.95 eV off, against 0.57. Six conduction edges by internal photoemission were from 0.4 eV too low to 1.4 eV too high. These figures are from before hydrogen was tethered to the anions in the melt. The channel's gap, which the barrier for electrons subtracts, is unchecked, as are the density, the permittivity and the bonds.", "properties": {}}, "caveats": ["The barriers rest on the dipoles of the film's faces, which the potential and the assumed amount of hydrogen set, and the standard errors leave that out. The potential feels no long-range field, and nothing keeps a film unpolarised. So a stack's barriers are for the film's middle, between faces whose own can differ by 2 eV. An insulator that is grown on a sheet may meet it quite differently, and its screening of the sheet's gap isn't included.", "A stack has a gap if r²SCAN gives it over 0.3 eV at its one k-point. The others are averaged in, and the mean is unsound if they are the majority.", "By our own rule, a cell is partly crystallised if its cations' strongest Bragg peak is over half a perfect crystal's. Glassy ones have 0.15 to 0.4 of it, and some lie between.", "The hybrid's gaps of these glasses can miss those of real films by about 2 eV either way. Silica's is 9.9 eV against a measured 8.9 (Afanas'ev and Stesmans, 2000).", "The quick quench leaves defects in some films, such as molecules of water, or silicon with under four anions."], "this_stack": {"electron_barrier_ev": -0.133, "hole_barrier_ev": 4.026, "r2scan_gap_at_one_k_point_ev": 1.222}, "mean_of_all_stacks": {"electron_barrier_ev": 0.244, "hole_barrier_ev": 3.649, "percent_with_a_gap": 100.0}, "partly_crystallised": false, "strongest_bragg_peak_of_the_cations": 0.286, "closest_pair_across_without_hydrogen": {"atoms": "Se–O", "angstrom": 3.0}, "hydrogens_on_no_anion": 0, "oxygens_with_two_or_more_hydrogens": 1, "quench_ps": 14.1, "structure_from_learned_potential": {"lattice_angstrom": [[11.424, 0.0, 0.0], [-5.712, 9.894, 0.0], [0.0, 0.0, 26.189]], "sites_fractional": [["W", 0.1643, 0.6771, 0.0563], ["Se", 0.8308, 0.3445, 0.9919], ["Se", 0.831, 0.3435, 0.119], ["W", 0.3299, 0.0102, 0.0564], ["Se", 0.9977, 0.677, 0.9927], ["Se", 0.9972, 0.6771, 0.1196], ["W", 0.1625, 0.176, 0.0552], ["Se", 0.8305, 0.8428, 0.9922], ["Se", 0.8311, 0.8453, 0.1195], ["W", 0.3311, 0.5109, 0.0558], ["Se", 0.997, 0.177, 0.9913], ["Se", 0.996, 0.1773, 0.1178], ["W", 0.4979, 0.844, 0.0562], ["Se", 0.1652, 0.5118, 0.9922], ["Se", 0.1638, 0.5093, 0.1192], ["W", 0.4978, 0.3439, 0.0557], ["Se", 0.1637, 0.0092, 0.9922], ["Se", 0.1635, 0.0112, 0.1194], ["W", 0.6644, 0.6779, 0.0564], ["Se", 0.3308, 0.3438, 0.9922], ["Se", 0.3297, 0.3424, 0.1182], ["W", 0.8302, 0.0102, 0.055], ["Se", 0.4985, 0.6776, 0.9928], ["Se", 0.497, 0.6771, 0.1198], ["W", 0.6647, 0.1773, 0.0554], ["Se", 0.3305, 0.8441, 0.9933], ["Se", 0.3313, 0.8444, 0.1199], ["W", 0.8311, 0.5105, 0.0559], ["Se", 0.4966, 0.1762, 0.9926], ["Se", 0.4979, 0.1775, 0.1192], ["W", 0.997, 0.8439, 0.056], ["Se", 0.665, 0.5117, 0.9929], ["Se", 0.6639, 0.51, 0.1195], ["W", 0.9971, 0.3438, 0.055], ["Se", 0.663, 0.0095, 0.9918], ["Se", 0.6649, 0.0114, 0.1187], ["Ga", 0.2929, 0.506, 0.6599], ["Ta", 0.1571, 0.6309, 0.317], ["Ta", 0.296, 0.0094, 0.2951], ["O", 0.7457, 0.4725, 0.6373], ["O", 0.621, 0.5906, 0.5823], ["O", 0.6902, 0.0575, 0.4388], ["O", 0.9609, 0.7325, 0.6606], ["O", 0.391, 0.7432, 0.89], ["O", 0.4838, 0.3774, 0.7618], ["O", 0.4583, 0.5605, 0.5103], ["O", 0.8189, 0.5128, 0.886], ["O", 0.234, 0.6441, 0.7849], ["O", 0.5845, 0.8599, 0.6104], ["O", 0.7414, 0.3481, 0.5442], ["O", 0.7541, 0.237, 0.3578], ["Ta", 0.3016, 0.4026, 0.3079], ["Ta", 0.7069, 0.9526, 0.2887], ["O", 0.4405, 0.9208, 0.6791], ["O", 0.5386, 0.8187, 0.4923], ["O", 0.3782, 0.7424, 0.5628], ["O", 0.1891, 0.8358, 0.7234], ["O", 0.5695, 0.0974, 0.6028], ["O", 0.1226, 0.3457, 0.8074], ["O", 0.0941, 0.2644, 0.3083], ["O", 0.6393, 0.7702, 0.7605], ["Ta", 0.9274, 0.6754, 0.3835], ["Ta", 0.4355, 0.408, 0.5614], ["Ta", 0.5814, 0.0957, 0.3887], ["O", 0.849, 0.3162, 0.63], ["O", 0.2593, 0.5499, 0.2968], ["O", 0.3598, 0.0517, 0.2333], ["O", 0.4669, 0.86, 0.7771], ["O", 0.7743, 0.06, 0.6622], ["Ta", 0.0903, 0.5035, 0.45], ["Ta", 0.1329, 0.879, 0.6573], ["O", 0.9413, 0.2753, 0.7333], ["O", 0.6357, 0.9134, 0.8617], ["O", 0.8538, 0.9332, 0.2522], ["Ta", 0.6526, 0.9231, 0.7912], ["O", 0.207, 0.4466, 0.4742], ["Ta", 0.6675, 0.2896, 0.6103], ["Ta", 0.7837, 0.6466, 0.6239], ["O", 0.3938, 0.9622, 0.5354], ["O", 0.7527, 0.6193, 0.3674], ["Ta", 0.2783, 0.5109, 0.7893], ["O", 0.5856, 0.908, 0.2333], ["O", 0.6982, 0.5941, 0.804], ["O", 0.8618, 0.0366, 0.7958], ["O", 0.923, 0.0295, 0.4623], ["O", 0.572, 0.2247, 0.4308], ["O", 0.421, 0.56, 0.8298], ["O", 0.3812, 0.5318, 0.7279], ["O", 0.2538, 0.819, 0.2974], ["Ta", 0.0116, 0.0723, 0.2798], ["O", 0.6598, 0.7819, 0.3201], ["O", 0.9415, 0.5769, 0.4404], ["O", 0.9989, 0.6654, 0.3226], ["O", 0.3168, 0.3848, 0.2339], ["O", 0.4437, 0.6352, 0.4113], ["O", 0.4803, 0.5295, 0.3212], ["O", 0.3393, 0.24, 0.3098], ["Ta", 0.3791, 0.8384, 0.4862], ["Ta", 0.6033, 0.659, 0.374], ["Ta", 0.3216, 0.7874, 0.7262], ["O", 0.1863, 0.1698, 0.782], ["Ga", 0.9007, 0.9422, 0.4017], ["O", 0.4427, 0.0855, 0.3418], ["Ta", 0.3295, 0.2106, 0.7396], ["O", 0.241, 0.8451, 0.6159], ["Ta", 0.7882, 0.9689, 0.6031], ["O", 0.7192, 0.8117, 0.4214], ["Ta", 0.3639, 0.4608, 0.4409], ["O", 0.1289, 0.3527, 0.6506], ["O", 0.4044, 0.3331, 0.4906], ["O", 0.6794, 0.0868, 0.7583], ["O", 0.6626, 0.6032, 0.6913], ["Ta", 0.8537, 0.5164, 0.5133], ["O", 0.1161, 0.9935, 0.2982], ["O", 0.3989, 0.5376, 0.6047], ["O", 0.2676, 0.3695, 0.3834], ["O", 0.9824, 0.4518, 0.5085], ["O", 0.5281, 0.4703, 0.41], ["O", 0.9951, 0.4475, 0.3024], ["Ta", 0.4361, 0.9103, 0.6039], ["O", 0.42, 0.1128, 0.7652], ["Ta", 0.1564, 0.1669, 0.6382], ["O", 0.2705, 0.648, 0.6794], ["O", 0.0964, 0.1513, 0.2171], ["O", 0.7246, 0.8275, 0.5405], ["O", 0.7752, 0.065, 0.5428], ["O", 0.2078, 0.691, 0.4776], ["O", 0.9, 0.0379, 0.3471], ["Ta", 0.7443, 0.9652, 0.4818], ["Ta", 0.6046, 0.1947, 0.7509], ["Ta", 0.6842, 0.4491, 0.8437], ["O", 0.7027, 0.5055, 0.4832], ["O", 0.8898, 0.6478, 0.5623], ["Ta", 0.0154, 0.1786, 0.7681], ["O", 0.8129, 0.8335, 0.6316], ["O", 0.5212, 0.3455, 0.8802], ["O", 0.2331, 0.0676, 0.6874], ["O", 0.0307, 0.1226, 0.7017], ["Ta", 0.5337, 0.7093, 0.5563], ["O", 0.517, 0.3169, 0.5885], ["O", 0.1676, 0.6236, 0.3852], ["O", 0.3104, 0.3046, 0.683], ["O", 0.2618, 0.2719, 0.5822], ["Ta", 0.928, 0.2825, 0.3344], ["Ta", 0.5767, 0.5792, 0.7506], ["Ga", 0.5613, 0.3632, 0.4526], ["O", 0.6075, 0.9806, 0.338], ["O", 0.4266, 0.9347, 0.4261], ["O", 0.6118, 0.2504, 0.6864], ["O", 0.9779, 0.1316, 0.6082], ["O", 0.9985, 0.8544, 0.3997], ["O", 0.0033, 0.3584, 0.4015], ["O", 0.7086, 0.3341, 0.7971], ["Ta", 0.9335, 0.2372, 0.6616], ["O", 0.8421, 0.1461, 0.2788], ["O", 0.1001, 0.9919, 0.6111], ["H", 0.1732, 0.2444, 0.2165], ["H", 0.3733, 0.3472, 0.2253], ["H", 0.4168, 0.2672, 0.3317], ["H", 0.5059, 0.9165, 0.2341], ["H", 0.4042, 0.6707, 0.8768], ["H", 0.5068, 0.3107, 0.9147], ["H", 0.3362, 0.7534, 0.8642], ["H", 0.5448, 0.8581, 0.8781]]}, "structure_after_r2scan": {"lattice_angstrom": [[11.424, 0.0, 0.0], [-5.712, 9.894, 0.0], [0.0, 0.0, 26.189]], "sites_fractional": [["W", 0.1553, 0.6935, 0.0553], ["Se", 0.8215, 0.36, 0.9911], ["Se", 0.8224, 0.36, 0.1188], ["W", 0.321, 0.0266, 0.0555], ["Se", 0.9889, 0.6935, 0.9914], ["Se", 0.9884, 0.6933, 0.1191], ["W", 0.154, 0.1922, 0.0545], ["Se", 0.8219, 0.8596, 0.9912], ["Se", 0.822, 0.8609, 0.119], ["W", 0.3218, 0.527, 0.0548], ["Se", 0.9878, 0.193, 0.9906], ["Se", 0.9871, 0.1934, 0.1178], ["W", 0.4883, 0.8603, 0.0553], ["Se", 0.1556, 0.5277, 0.991], ["Se", 0.1549, 0.526, 0.1188], ["W", 0.489, 0.3605, 0.0547], ["Se", 0.1547, 0.0257, 0.9911], ["Se", 0.1546, 0.0267, 0.1191], ["W", 0.6556, 0.6938, 0.0554], ["Se", 0.3214, 0.3601, 0.9909], ["Se", 0.3212, 0.3591, 0.1176], ["W", 0.8212, 0.0264, 0.0546], ["Se", 0.4896, 0.6938, 0.9918], ["Se", 0.4882, 0.6932, 0.1191], ["W", 0.6558, 0.1937, 0.055], ["Se", 0.3213, 0.8608, 0.9919], ["Se", 0.3218, 0.8603, 0.1194], ["W", 0.8221, 0.5266, 0.055], ["Se", 0.488, 0.1924, 0.9917], ["Se", 0.489, 0.1941, 0.1188], ["W", 0.9885, 0.86, 0.0552], ["Se", 0.6562, 0.5282, 0.9915], ["Se", 0.6552, 0.5265, 0.1189], ["W", 0.9884, 0.3603, 0.0544], ["Se", 0.6543, 0.0265, 0.9911], ["Se", 0.6557, 0.0275, 0.1187], ["Ga", 0.2987, 0.4967, 0.6604], ["Ta", 0.1465, 0.6354, 0.3138], ["Ta", 0.3013, 0.0185, 0.294], ["O", 0.7494, 0.4671, 0.6382], ["O", 0.6259, 0.5883, 0.5838], ["O", 0.6977, 0.0531, 0.4382], ["O", 0.967, 0.7285, 0.6608], ["O", 0.3911, 0.7582, 0.8889], ["O", 0.4841, 0.373, 0.7631], ["O", 0.4631, 0.5539, 0.5106], ["O", 0.8143, 0.5033, 0.888], ["O", 0.2391, 0.6385, 0.7847], ["O", 0.5903, 0.8538, 0.6099], ["O", 0.754, 0.3342, 0.548], ["O", 0.7571, 0.2357, 0.3562], ["Ta", 0.2971, 0.4008, 0.3113], ["Ta", 0.7081, 0.9403, 0.2887], ["O", 0.4458, 0.9108, 0.6782], ["O", 0.5444, 0.8135, 0.4914], ["O", 0.3823, 0.7361, 0.5619], ["O", 0.1959, 0.8306, 0.7227], ["O", 0.5756, 0.0907, 0.6042], ["O", 0.1345, 0.3398, 0.8067], ["O", 0.0918, 0.2595, 0.311], ["O", 0.6458, 0.7657, 0.7615], ["Ta", 0.9412, 0.6673, 0.3801], ["Ta", 0.4452, 0.4039, 0.5611], ["Ta", 0.5883, 0.0927, 0.3868], ["O", 0.852, 0.3111, 0.637], ["O", 0.2529, 0.547, 0.3116], ["O", 0.366, 0.0521, 0.2329], ["O", 0.472, 0.8526, 0.7752], ["O", 0.7791, 0.0532, 0.6622], ["Ta", 0.0853, 0.5055, 0.4492], ["Ta", 0.1394, 0.8757, 0.6568], ["O", 0.9476, 0.2678, 0.7361], ["O", 0.6354, 0.9197, 0.8612], ["O", 0.8535, 0.9275, 0.2494], ["Ta", 0.6578, 0.9197, 0.7917], ["O", 0.2089, 0.4526, 0.4703], ["Ta", 0.6737, 0.2833, 0.6124], ["Ta", 0.7902, 0.6424, 0.6251], ["O", 0.4026, 0.9584, 0.5349], ["O", 0.7623, 0.6142, 0.3702], ["Ta", 0.2875, 0.5082, 0.79], ["O", 0.5837, 0.9005, 0.2357], ["O", 0.7005, 0.5861, 0.8042], ["O", 0.866, 0.0284, 0.7975], ["O", 0.9292, 0.0206, 0.4602], ["O", 0.5779, 0.2188, 0.4313], ["O", 0.4293, 0.5612, 0.8308], ["O", 0.3904, 0.5316, 0.7284], ["O", 0.2536, 0.8207, 0.2979], ["Ta", 0.0099, 0.0663, 0.2778], ["O", 0.6608, 0.7684, 0.3194], ["O", 0.9222, 0.5638, 0.4439], ["O", 0.9877, 0.6625, 0.3123], ["O", 0.3117, 0.3934, 0.2382], ["O", 0.4479, 0.6274, 0.4113], ["O", 0.4799, 0.5161, 0.3236], ["O", 0.3336, 0.227, 0.3108], ["Ta", 0.3863, 0.8351, 0.485], ["Ta", 0.609, 0.6486, 0.3745], ["Ta", 0.3248, 0.7779, 0.7254], ["O", 0.1887, 0.1552, 0.7832], ["Ga", 0.9069, 0.929, 0.4005], ["O", 0.4507, 0.0825, 0.341], ["Ta", 0.3347, 0.2031, 0.7416], ["O", 0.2472, 0.8426, 0.6148], ["Ta", 0.795, 0.9656, 0.6022], ["O", 0.7241, 0.8031, 0.4216], ["Ta", 0.3639, 0.4538, 0.442], ["O", 0.1336, 0.3443, 0.6507], ["O", 0.3969, 0.3224, 0.491], ["O", 0.685, 0.0812, 0.7573], ["O", 0.6728, 0.6026, 0.6916], ["Ta", 0.8478, 0.5055, 0.5148], ["O", 0.1157, 0.9875, 0.2944], ["O", 0.4036, 0.5306, 0.6044], ["O", 0.272, 0.353, 0.3858], ["O", 0.985, 0.448, 0.5086], ["O", 0.5351, 0.4669, 0.4135], ["O", 0.9927, 0.4449, 0.2954], ["Ta", 0.4417, 0.9041, 0.6035], ["O", 0.424, 0.1052, 0.7671], ["Ta", 0.1627, 0.1637, 0.6393], ["O", 0.2729, 0.638, 0.6784], ["O", 0.0954, 0.1585, 0.2176], ["O", 0.7294, 0.8215, 0.5394], ["O", 0.7836, 0.0591, 0.5418], ["O", 0.2132, 0.6906, 0.4739], ["O", 0.901, 0.017, 0.345], ["Ta", 0.7513, 0.9592, 0.4798], ["Ta", 0.6082, 0.1884, 0.7521], ["Ta", 0.6822, 0.4399, 0.8453], ["O", 0.6776, 0.4759, 0.4971], ["O", 0.8911, 0.6416, 0.5622], ["Ta", 0.0215, 0.1696, 0.7706], ["O", 0.8204, 0.8299, 0.6298], ["O", 0.514, 0.3317, 0.8773], ["O", 0.239, 0.0639, 0.6873], ["O", 0.0346, 0.1165, 0.7032], ["Ta", 0.5393, 0.7044, 0.5557], ["O", 0.5259, 0.3122, 0.5886], ["O", 0.1207, 0.6356, 0.3839], ["O", 0.3125, 0.2999, 0.6856], ["O", 0.273, 0.2671, 0.5843], ["Ta", 0.9319, 0.286, 0.3305], ["Ta", 0.5843, 0.5769, 0.751], ["Ga", 0.555, 0.3487, 0.4544], ["O", 0.6158, 0.9733, 0.3402], ["O", 0.4336, 0.9317, 0.4258], ["O", 0.6087, 0.2449, 0.6878], ["O", 0.9838, 0.1263, 0.6092], ["O", 0.0069, 0.8433, 0.3983], ["O", 0.0091, 0.3683, 0.3973], ["O", 0.7099, 0.327, 0.7982], ["Ta", 0.9379, 0.2291, 0.6649], ["O", 0.8442, 0.1375, 0.2805], ["O", 0.105, 0.9877, 0.6112], ["H", 0.1688, 0.2522, 0.2147], ["H", 0.3825, 0.3847, 0.2216], ["H", 0.4104, 0.2599, 0.3335], ["H", 0.5098, 0.9182, 0.232], ["H", 0.4043, 0.6819, 0.8818], ["H", 0.495, 0.3025, 0.9127], ["H", 0.3375, 0.7592, 0.8604], ["H", 0.5429, 0.8677, 0.8777]]}, "definitions": "The barrier for holes is the channel's valence edge less the insulator's, and that for electrons is the insulator's conduction edge less the channel's. By our own rule, the glass's valence edge passes over one filled level for every 20 anions, which in oxides usually puts it 0.2 to 0.7 eV under the highest, and with nitrogen can put it further. Its conduction edge passes over up to as many empty levels that are spread over fewer than ten atoms.", "run_times": ["r²SCAN and HSE06 on the channel in our DFT code, 2 runs (3 to 12 atoms): 24 to 45 s each on 16 vCPUs (AMD EPYC, Intel Xeon).", "melt, quench and vibrations of the glass with PET-MAD, 6 runs (102 atoms): 1,835 to 2,426 s each on 4 vCPUs (AMD EPYC).", "r²SCAN relaxation of the glass in our DFT code, 6 runs (102 atoms): 229 to 603 s each on 16 vCPUs (AMD EPYC).", "levels of the glass in our DFT code, once with HSE06 and twice with dielectric-dependent PBE0, 6 runs (102 atoms): 253 to 460 s each on 16 vCPUs (AMD EPYC, Intel Xeon).", "melt and quench of the film with PET-MAD, 16 runs (128 atoms): 971 to 2,256 s each on 4 vCPUs (AMD EPYC, Intel Xeon).", "relaxation of the sheet on the film with PET-MAD and D3, 16 runs (164 atoms): 318 to 765 s each on 4 vCPUs (AMD EPYC, Intel Xeon).", "r²SCAN+rVV10 relaxation of the stack in our DFT code, 16 runs (164 atoms): 89 to 148 s each on 16 vCPUs (AMD EPYC)."]}